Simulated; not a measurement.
{"formula": "AlZr3N2", "space_group": "P6_3/mmc", "property": "surface energy and work function", "of": {"face": "(0 0 0 1)", "terminations": ["Al, with Zr at 2.31 Å beneath it as cut", "Zr, with N at 1.34 Å, Zr at 2.65 Å and N at 3.96 Å beneath it as cut"]}, "method": {"name": "r²SCAN on a slab", "program": "dft", "known_error": "In our r²SCAN tests, work functions were 0.2 eV too low on average and up to 0.7 (37 faces of 16 crystals), and five elements' mean surface energies within 21% of measurement; compounds' are untested."}, "notes": ["The surface stress is rough: in our test on one face of a metal, it went from 0.8 to 1.9 N/m with the mesh and the thickness.", "The cut breaks 33.3 Al–Zr (2.97 Å) bonds per nm², for the two new faces together.", "The slab's two sides differ, so its energy and stress are their means, and any pair of numbers is in the order of the terminations.", "The slab is bare and stoichiometric. A learned potential (PET-OMat) chose its cut and starting positions, from which r²SCAN relaxed it, with its middle held. A reconstruction may have been missed, and no other thickness was tried."], "values": {"mean_surface_energy_J_per_m2": 2.17, "work_function_eV": [4.05, 4.46], "mean_tensile_surface_stress_averaged_over_directions_N_per_m": 2.7, "outer_atoms_move_out_from_slab_middle_A": [{"Al": -0.04}, {"Zr": -0.01}]}, "structure": {"cell": {"a": 3.227, "c": 19.819}, "sites": [["Al", "2b", 0, 0, 0.25], ["Zr", "2a", 0, 0, 0], ["Zr", "4f", "1/3", "2/3", 0.1336], ["N", "4f", "1/3", "2/3", 0.566]], "relaxed_in": "r²SCAN", "starting_structure": "a calculated one from the Open Quantum Materials Database", "slab": {"atoms": 12, "thickness_A": 19.8, "surface_cell": {"a": 3.23, "b": 3.23, "gamma": 120.0}}}, "ground_state": {"method": "r²SCAN", "program": "dft", "energy_above_hull_meV_per_atom": 46, "magnetic_order": "none"}, "run_times": {"this_property": ["The learned potential PET-OMat, first guess at the structure, which DFT may not use (12 atoms): 9 s on 4 vCPUs (Intel Xeon).", "The learned potential PET-OMat, screening and relaxations of candidate slabs, 4 runs: from 41 s (at most 112 atoms, 1 face) to 3.5 min (at most 112 atoms, 13 faces) on 16 vCPUs, summing to 7.3 min.", "r²SCAN relaxation in a fixed cell, 2 runs (cell with vacuum): 8 s (12 atoms, 144 k-points, 5 steps) and 57 s (48 atoms, 24 k-points, 7 steps) on 16 vCPUs (AMD EPYC).", "r²SCAN relaxation in a fixed cell (48 atoms, 24 k-points, cell with vacuum, 6 steps): 7 s on one H100 GPU.", "r²SCAN single point, 3 runs: from 35 s to 1.9 min (both of those: 48 atoms, 51 k-points, cell with vacuum) on 16 vCPUs, summing to 3.2 min.", "r²SCAN single point, 3 runs (12 atoms): from 14 s (1,156 k-points) to 38 s (1,224 k-points) on 4 vCPUs, summing to 68 s.", "Together these used 3.2 vCPU-hours and 7 s of an H100.", "These runs were for 3 cuts of its faces together."]}}